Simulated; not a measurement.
{"material": "amorphous Si₀.₈Be₀.₂O₁.₈ on GaAs", "family": "amorphous insulators on silicon, germanium and other cubic channels", "design": {"channel": "GaAs", "host": "Si", "guest": "Be", "share": 0.2, "nitrogen": 0}, "what": "one cell of amorphous Si₀.₈Be₀.₂O₁.₈", "formula": "Be9O81Si36", "method": "Quenched from the melt with the learned potential PET-MAD, which also gave the vibrations, and relaxed with its cell in r²SCAN (our DFT code). The gap with vibrations is from one snapshot, so its difference from the gap at rest is noisy. A gap is at Γ. It passes over one filled level for every 20 anions, and up to as many empty ones that are spread over fewer than ten atoms. The optical permittivity is from r²SCAN in VASP.", "check_against_measurements": {"summary": "This method failed its check, against internal photoemission from one group on 12 channels and photoemission from seven groups on silicon. Between channels, a change in the insulator's conduction edge over the channel's valence edge was 0.68 eV off (root mean square), where 0.5 was allowed and predicting no change gives 0.70. A change of insulator was 0.69 eV off for electrons, against 0.64, and 0.87 for holes, against 0.92. Without silica, both were about twice as far off as predicting no change. Against internal photoemission, the conduction edges of insulators other than silica lay 0.5 eV too low on silicon, on average, and 0.5 eV too high on germanium. Barriers for holes were 0.7 eV too high on average, and Al₂O₃'s and HfO₂'s on silicon 0.9 to 2.3 eV too high. Nine of the alloy channels weren't compared, SiGe among them. The channel's gap, which the barrier for electrons subtracts, is unchecked, as are the density, the permittivity and the bonds.", "properties": {}}, "caveats": ["By our own rule, a cell is partly crystallised if its cations' strongest Bragg peak is over half a perfect crystal's. Glassy ones have 0.15 to 0.4 of it, and some lie between.", "The hybrid's gaps of these glasses can miss those of real films by about 2 eV either way. Silica's is 9.9 eV against a measured 8.9 (Afanas'ev and Stesmans, 2000)."], "quench_ps": 13.8, "partly_crystallised": false, "density_g_cm3": 2.211, "optical_permittivity_zz": 2.155, "gap_ev": {"r2scan": 5.539, "hse06": 6.639, "dielectric_dependent_pbe0": 9.616, "dielectric_dependent_pbe0_with_vibrations": 9.217}, "cations": {"Be": {"anions_around": 3.111, "median_bond_angstrom": 1.531}, "Si": {"anions_around": 4.0, "median_bond_angstrom": 1.62}}, "largest_force_left_ev_angstrom": 0.023, "structure_from_learned_potential": {"lattice_angstrom": [[12.178, 0.0, 0.0], [0.0, 12.178, 0.0], [0.0, 0.0, 12.178]], "sites_fractional": [["O", 0.1938, 0.9825, 0.3782], ["Si", 0.9771, 0.3753, 0.9729], ["O", 0.1384, 0.4239, 0.24], ["Si", 0.5844, 0.9206, 0.7278], ["O", 0.1267, 0.3509, 0.6651], ["O", 0.0576, 0.9804, 0.5439], ["O", 0.3738, 0.5455, 0.7606], ["O", 0.7995, 0.7659, 0.3449], ["Be", 0.8447, 0.4718, 0.5149], ["Si", 0.8128, 0.9979, 0.6235], ["O", 0.2655, 0.5525, 0.3551], ["O", 0.6311, 0.2512, 0.6031], ["O", 0.9353, 0.3526, 0.2329], ["O", 0.708, 0.6713, 0.6487], ["O", 0.6218, 0.8108, 0.7888], ["O", 0.1077, 0.6837, 0.0642], ["Si", 0.8878, 0.842, 0.2796], ["O", 0.852, 0.3939, 0.9492], ["Be", 0.1878, 0.9597, 0.0377], ["Si", 0.3032, 0.4998, 0.8645], ["Be", 0.8982, 0.5659, 0.3653], ["Si", 0.491, 0.0782, 0.9156], ["Si", 0.5019, 0.7229, 0.1939], ["Si", 0.1226, 0.6767, 0.9315], ["Si", 0.3902, 0.5991, 0.046], ["Be", 0.4759, 0.1465, 0.1413], ["O", 0.5811, 0.1421, 0.2047], ["Si", 0.0983, 0.7753, 0.1598], ["O", 0.0362, 0.7624, 0.5179], ["Si", 0.6604, 0.3657, 0.6653], ["O", 0.3809, 0.1411, 0.8851], ["O", 0.4067, 0.935, 0.4288], ["O", 0.932, 0.6898, 0.688], ["O", 0.1868, 0.7345, 0.2536], ["Si", 0.5502, 0.1931, 0.5139], ["O", 0.9995, 0.6593, 0.8858], ["O", 0.017, 0.2467, 0.0054], ["O", 0.7819, 0.1105, 0.3046], ["O", 0.5061, 0.6194, 0.1113], ["Si", 0.5001, 0.5342, 0.7264], ["O", 0.8144, 0.4678, 0.3789], ["O", 0.3996, 0.7106, 0.2797], ["O", 0.3727, 0.2115, 0.1594], ["O", 0.3673, 0.7056, 0.9739], ["Si", 0.9105, 0.7226, 0.8139], ["Si", 0.67, 0.7538, 0.374], ["Si", 0.8739, 0.1401, 0.4136], ["Si", 0.523, 0.9365, 0.4964], ["O", 0.0465, 0.3927, 0.8591], ["Si", 0.0692, 0.1454, 0.9415], ["O", 0.7868, 0.6857, 0.8475], ["O", 0.2635, 0.3767, 0.8332], ["O", 0.9221, 0.8544, 0.8321], ["O", 0.1364, 0.4076, 0.4592], ["O", 0.4241, 0.2182, 0.536], ["O", 0.8888, 0.0387, 0.7229], ["O", 0.8535, 0.2682, 0.4134], ["O", 0.1817, 0.788, 0.8914], ["O", 0.825, 0.0846, 0.5212], ["Si", 0.1444, 0.3347, 0.7942], ["O", 0.1802, 0.0822, 0.9891], ["Si", 0.6463, 0.5913, 0.5631], ["Si", 0.2841, 0.6437, 0.2591], ["Si", 0.4029, 0.9324, 0.104], ["O", 0.1682, 0.1799, 0.2404], ["O", 0.6032, 0.2354, 0.3981], ["O", 0.7051, 0.4666, 0.5714], ["O", 0.9751, 0.7733, 0.2121], ["Be", 0.2915, 0.797, 0.9474], ["O", 0.898, 0.5997, 0.4915], ["O", 0.6054, 0.1405, 0.9387], ["O", 0.6555, 0.6416, 0.4426], ["O", 0.8038, 0.2014, 0.8872], ["O", 0.3867, 0.4912, 0.9686], ["O", 0.0205, 0.4575, 0.0682], ["Si", 0.6752, 0.6903, 0.7773], ["O", 0.1994, 0.1525, 0.5117], ["O", 0.468, 0.0394, 0.0505], ["O", 0.5195, 0.5832, 0.6021], ["Si", 0.3226, 0.9963, 0.3462], ["Si", 0.8312, 0.3549, 0.3134], ["O", 0.2979, 0.3308, 0.3368], ["O", 0.5822, 0.601, 0.8097], ["Be", 0.0528, 0.1429, 0.2522], ["O", 0.8634, 0.8847, 0.5743], ["O", 0.3079, 0.9088, 0.0142], ["O", 0.6155, 0.7347, 0.2566], ["O", 0.6909, 0.9817, 0.673], ["O", 0.3475, 0.9684, 0.2192], ["Si", 0.8927, 0.9824, 0.8437], ["Be", 0.2612, 0.144, 0.904], ["O", 0.1956, 0.5709, 0.8932], ["Si", 0.0671, 0.4285, 0.5726], ["Be", 0.3182, 0.1858, 0.4824], ["Si", 0.6601, 0.2029, 0.2852], ["Si", 0.7372, 0.1148, 0.9534], ["O", 0.9488, 0.9094, 0.3779], ["O", 0.9616, 0.0988, 0.1833], ["O", 0.8241, 0.9279, 0.1998], ["Si", 0.8391, 0.0581, 0.1812], ["Si", 0.9779, 0.8797, 0.5052], ["O", 0.119, 0.898, 0.1167], ["O", 0.5692, 0.0603, 0.5017], ["Si", 0.9892, 0.6511, 0.5763], ["O", 0.4888, 0.8367, 0.1244], ["O", 0.0836, 0.5606, 0.5991], ["O", 0.7536, 0.3609, 0.7519], ["O", 0.3447, 0.1303, 0.3568], ["O", 0.7649, 0.1065, 0.0854], ["Be", 0.798, 0.3236, 0.8611], ["Si", 0.209, 0.4313, 0.3514], ["O", 0.0097, 0.1215, 0.3898], ["O", 0.5439, 0.4093, 0.7156], ["O", 0.1507, 0.2018, 0.8397], ["Si", 0.2914, 0.2196, 0.261], ["O", 0.7256, 0.3105, 0.2445], ["O", 0.5045, 0.8959, 0.6225], ["Si", 0.1211, 0.0624, 0.4607], ["Si", 0.0162, 0.4565, 0.2005], ["O", 0.5165, 0.9875, 0.8215], ["O", 0.9893, 0.0475, 0.9082], ["O", 0.6139, 0.8582, 0.4363], ["O", 0.7754, 0.9933, 0.907], ["O", 0.939, 0.4045, 0.5636], ["O", 0.2993, 0.5807, 0.1431], ["O", 0.974, 0.5605, 0.2687]]}, "structure_after_r2scan": {"lattice_angstrom": [[11.934, 0.218, 0.139], [0.218, 12.308, 0.036], [0.139, 0.036, 12.217]], "sites_fractional": [["O", 0.1924, 0.9852, 0.3708], ["Si", 0.9695, 0.3751, 0.9735], ["O", 0.1394, 0.432, 0.2395], ["Si", 0.5797, 0.9234, 0.7268], ["O", 0.1332, 0.3501, 0.6673], ["O", 0.0595, 0.9724, 0.5417], ["O", 0.3684, 0.5469, 0.7628], ["O", 0.8022, 0.7653, 0.3492], ["Be", 0.8461, 0.4691, 0.5171], ["Si", 0.8124, 0.9976, 0.6242], ["O", 0.269, 0.5514, 0.3549], ["O", 0.627, 0.2536, 0.5988], ["O", 0.9399, 0.3503, 0.2431], ["O", 0.707, 0.6694, 0.647], ["O", 0.6106, 0.8097, 0.7837], ["O", 0.1093, 0.6837, 0.0666], ["Si", 0.8875, 0.8431, 0.283], ["O", 0.8428, 0.3956, 0.9458], ["Be", 0.1898, 0.9606, 0.039], ["Si", 0.3039, 0.4968, 0.8689], ["Be", 0.8909, 0.5665, 0.367], ["Si", 0.4933, 0.0818, 0.9181], ["Si", 0.5095, 0.7184, 0.1899], ["Si", 0.1228, 0.6787, 0.9345], ["Si", 0.3985, 0.596, 0.0449], ["Be", 0.4797, 0.1438, 0.1377], ["O", 0.5837, 0.1473, 0.2028], ["Si", 0.101, 0.7755, 0.1601], ["O", 0.0368, 0.7554, 0.5138], ["Si", 0.6596, 0.3636, 0.6627], ["O", 0.3814, 0.1486, 0.8925], ["O", 0.4068, 0.9416, 0.428], ["O", 0.9344, 0.6885, 0.6889], ["O", 0.1896, 0.7336, 0.2533], ["Si", 0.5463, 0.1947, 0.5126], ["O", 0.9977, 0.6649, 0.8903], ["O", 0.0081, 0.2453, 0.0047], ["O", 0.7809, 0.1154, 0.3056], ["O", 0.5166, 0.6158, 0.1074], ["Si", 0.4978, 0.5362, 0.7275], ["O", 0.8108, 0.4677, 0.3837], ["O", 0.4055, 0.7058, 0.2774], ["O", 0.3715, 0.2073, 0.152], ["O", 0.3715, 0.7024, 0.9748], ["Si", 0.9094, 0.7253, 0.8132], ["Si", 0.6695, 0.753, 0.3742], ["Si", 0.8682, 0.1412, 0.4158], ["Si", 0.523, 0.9428, 0.4957], ["O", 0.0442, 0.3932, 0.8612], ["Si", 0.0653, 0.145, 0.9407], ["O", 0.7827, 0.6905, 0.8457], ["O", 0.2657, 0.3758, 0.8378], ["O", 0.9218, 0.8556, 0.8263], ["O", 0.1447, 0.4034, 0.4585], ["O", 0.4161, 0.2156, 0.5372], ["O", 0.8894, 0.0394, 0.7201], ["O", 0.8435, 0.2682, 0.4193], ["O", 0.1835, 0.7865, 0.8931], ["O", 0.8201, 0.0826, 0.5214], ["Si", 0.147, 0.3353, 0.7966], ["O", 0.1781, 0.0822, 0.9916], ["Si", 0.6453, 0.5916, 0.5633], ["Si", 0.2895, 0.6413, 0.2591], ["Si", 0.4082, 0.9297, 0.1005], ["O", 0.165, 0.1893, 0.2416], ["O", 0.5943, 0.2403, 0.3957], ["O", 0.7054, 0.4663, 0.5728], ["O", 0.9752, 0.7736, 0.2121], ["Be", 0.2949, 0.7955, 0.9476], ["O", 0.8959, 0.5967, 0.4942], ["O", 0.6053, 0.1456, 0.9424], ["O", 0.6536, 0.6424, 0.4431], ["O", 0.8073, 0.202, 0.8886], ["O", 0.3936, 0.4893, 0.9676], ["O", 0.0116, 0.4522, 0.0701], ["Si", 0.6708, 0.6909, 0.7749], ["O", 0.1946, 0.1453, 0.5132], ["O", 0.4746, 0.0352, 0.0502], ["O", 0.5159, 0.5858, 0.604], ["Si", 0.324, 0.9998, 0.3417], ["Si", 0.8282, 0.3554, 0.3189], ["O", 0.3051, 0.333, 0.3267], ["O", 0.5797, 0.6013, 0.8087], ["Be", 0.0519, 0.1457, 0.2543], ["O", 0.8638, 0.8834, 0.5763], ["O", 0.3129, 0.9081, 0.0115], ["O", 0.6216, 0.7327, 0.2554], ["O", 0.689, 0.9822, 0.6758], ["O", 0.3522, 0.9685, 0.2162], ["Si", 0.8947, 0.9835, 0.8405], ["Be", 0.2599, 0.1462, 0.909], ["O", 0.1936, 0.5685, 0.9001], ["Si", 0.0725, 0.4247, 0.572], ["Be", 0.313, 0.1808, 0.4818], ["Si", 0.6576, 0.2088, 0.284], ["Si", 0.7397, 0.1177, 0.9559], ["O", 0.9499, 0.9076, 0.3785], ["O", 0.9662, 0.0955, 0.1849], ["O", 0.8216, 0.9317, 0.2064], ["Si", 0.8413, 0.0589, 0.1837], ["Si", 0.9799, 0.875, 0.504], ["O", 0.1213, 0.8962, 0.1163], ["O", 0.5726, 0.0631, 0.4976], ["Si", 0.9887, 0.6474, 0.575], ["O", 0.4946, 0.8312, 0.1198], ["O", 0.0852, 0.555, 0.5973], ["O", 0.7551, 0.3517, 0.7464], ["O", 0.3434, 0.132, 0.3531], ["O", 0.7701, 0.1081, 0.0859], ["Be", 0.7956, 0.3221, 0.8592], ["Si", 0.2133, 0.4328, 0.3479], ["O", 0.0061, 0.1201, 0.3911], ["O", 0.5423, 0.4113, 0.7174], ["O", 0.1516, 0.2031, 0.8423], ["Si", 0.2915, 0.222, 0.2566], ["O", 0.7247, 0.3151, 0.2464], ["O", 0.4995, 0.9068, 0.6222], ["Si", 0.1181, 0.0587, 0.4603], ["Si", 0.0125, 0.4562, 0.202], ["O", 0.517, 0.9929, 0.8237], ["O", 0.9926, 0.0461, 0.9028], ["O", 0.6132, 0.8587, 0.4358], ["O", 0.7764, 0.9967, 0.9082], ["O", 0.9432, 0.4001, 0.5624], ["O", 0.3075, 0.5776, 0.1443], ["O", 0.9628, 0.5609, 0.2653]]}, "run_times": ["r²SCAN and HSE06 on the channel's crystal in our DFT code (8 atoms): 46 s on 16 vCPUs (Intel Xeon).", "melt, quench and vibrations of the glass with PET-MAD, 6 runs (126 atoms): 2,245 to 2,468 s each on 4 vCPUs (AMD EPYC).", "r²SCAN relaxation of the glass in our DFT code, 6 runs (126 atoms): 110 to 371 s each on 16 vCPUs (AMD EPYC).", "levels of the glass in our DFT code, once with HSE06 and twice with dielectric-dependent PBE0, 6 runs (126 atoms): 200 to 376 s each on 16 vCPUs (AMD EPYC, Intel Xeon).", "melt and quench of the insulator on the channel with PET-MAD, 10 runs (254 atoms): 1,290 to 2,238 s each on 16 vCPUs (AMD EPYC).", "r²SCAN relaxation of the stack in our DFT code, 10 runs (254 atoms): 212 to 750 s each on 16 vCPUs (AMD EPYC, Intel Xeon)."]}